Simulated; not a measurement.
{"formula": "LiFe(CO3)(SO4)", "space_group": "P2_1", "property": "effective masses", "method": {"name": "r²SCAN+U without spin–orbit coupling or phonons, as the bare bands' conductivity masses, averaged over each edge's carriers at 300 K", "program": "The DFT code and BoltzTraP2 26.3.1"}, "notes": ["A carrier's mass is the harmonic mean over directions.", "The distance to the next band is the least at one k-point, among the states within 0.1 eV of the edge.", "The masses are averaged over magnetic domains.", "The moments are held in their order, which a real crystal may have lost at 300 K. Another order, even of nearly the same energy, can halve or double a heavy mass.", "Values are capped at 50 mₑ. A heavier mass is only rough, and the interpolation's noise can make it far too light.", "These masses can depend strongly on the U, and with the same U two codes differed by a quarter in one of our tests. Real carriers in such a crystal may hop as small polarons, which are left out.", "The remaining notes are on the crystal's structure and ground state.", "In our tests on oxides, the gap in r²SCAN with a U missed measured ones by 0.5 eV on average, and was about as often too wide as too narrow.", "r²SCAN+U can choose the wrong magnetic order, or give one to a crystal that really has none."], "caution": "Some of these results are doubtful; see the notes after them.", "values": {"electron_mass_mₑ": "over 50", "electron_masses_by_direction_mₑ": {"along b": "over 50", "along a": "over 50", "normal to the ab plane": "over 50"}, "electron_density_of_states_mass_mₑ": 22, "effective_density_of_conduction_states_at_300_K_per_cm3": 2.5e+21, "distance_to_the_next_conduction_band_of_its_spin_eV": 0.02, "hole_mass_mₑ": "over 50", "hole_masses_by_direction_mₑ": {"at 8° from the normal to the ab plane": "over 50", "at 8° from a": "over 50", "along b": "over 50"}, "hole_density_of_states_mass_mₑ": 28, "effective_density_of_valence_states_at_300_K_per_cm3": 3.6e+21, "distance_to_the_next_valence_band_of_its_spin_eV": 0.0}, "structure": {"cell": {"a": 5.287, "b": 6.369, "c": 9.453, "beta": 92.51}, "sites": [["Li", "2a", 0.2429, 0, 0.1135], ["Fe", "2a", 0.2824, 0.6245, 0.6503], ["C", "2a", 0.2319, 0.6762, 0.9025], ["S", "2a", 0.2278, 0.1258, 0.561], ["O", "2a", 0.0468, 0.6282, 0.4783], ["O", "2a", 0.0441, 0.6354, 0.81], ["O", "2a", 0.2011, 0.7403, 0.0232], ["O", "2a", 0.2909, 0.9413, 0.6482], ["O", "2a", 0.2932, 0.3108, 0.6487], ["O", "2a", 0.3687, 0.1252, 0.4298], ["O", "2a", 0.4515, 0.6457, 0.8467]], "relaxed_in": "r²SCAN+U (U = 2.5 eV on Fe)", "starting_structure": "a calculated one from the Alexandria database"}, "ground_state": {"method": "r²SCAN+U", "program": "dft", "energy_above_hull_meV_per_atom": 64, "magnetic_order": "antiferromagnetic"}, "notes_on_the_results": {"notes": ["Electrons: 100 mₑ along b, 160 along a and 4600 normal to the ab plane, with a harmonic mean of 180. Their density-of-states mass, with all bands and valleys, is 21.6 mₑ. At the edge's own wavevector, the next band of its spin lies 0.05 eV higher. Among the states within 0.1 eV of the edge, that vertical distance falls to about 0.02 eV.", "Holes: 150 mₑ at 8° from the normal to the ab plane, 560 at 8° from a and 880 along b, with a harmonic mean of 310. Their density-of-states mass, with all bands and valleys, is 27.6 mₑ. At the edge's own wavevector, the next band of its spin lies 0.03 eV lower. Among the states within 0.1 eV of the edge, that vertical distance falls to zero.", "The magnetic cell is twice as large as the crystal's primitive cell. That folds the bands, so the next band can be the same one, brought from another wavevector.", "A check of the slopes at some points suggests that the interpolation makes the holes about 11% too heavy."], "on_the_method": {"known_error": "We have no test on magnets or on bands as narrow as its electrons' and holes', whose masses depend strongly on the functional and the U, and whose real carriers often hop as small polarons."}}, "run_times": {"this_property": ["r²SCAN+U single point with band energies, 5 runs (44 atoms, 60 k-points, spin-polarised): from 56 s (bands at 40 k-points) to 15 min (bands at 320 k-points) on 16 vCPUs, summing to 32 min.", "BoltzTraP2, band interpolation and Boltzmann transport (44 atoms, 20 bands, 50 irreducible k-points): 7 s on 4 vCPUs (AMD EPYC).", "Together these used 8.7 vCPU-hours."]}}